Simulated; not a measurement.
{"formula": "C6H8N2O4", "space_group": "P2_1/c", "property": "refractive index and optical absorption", "method": {"name": "r²SCAN+rVV10 by independent particles, moved to HSE06's gap, without excitons, local fields, phonons or spin–orbit coupling", "program": "dft", "known_error": "In our tests on three crystals of molecules or rare-gas atoms the refractive index was 6 to 9% too high, partly because their relaxed cells are denser than the measured ones."}, "notes": ["Local fields, which are strong in a molecule or a molecular ion, would lower the index most along its bonds, and can halve the birefringence, though they hardly changed a carbonate's.", "The onsets rest on HSE06's gap, which is too narrow in such crystals, and leave out excitons, which lower a real edge and so take back much of that error, or reverse it. In our two tests, that gap lay 0.3 and 0.4 eV above the measured edge of absorption.", "Coordinates of k are in the reciprocal axes of the conventional cell.", "The remaining notes are on the crystal's structure and ground state.", "In a crystal of molecules, the gap in r²SCAN+rVV10 was typically 35 to 45% narrower than by G₀W₀ in our tests."], "caution": "The crystal's structure or ground state is in some doubt; see the notes after the results.", "values": {"refractive_index_at_long_wavelengths": 1.64, "electronic_permittivity": 2.68, "refractive_index_at_589_nm": 1.66, "refractive_index_at_589_nm_by_polarisation": {"at 18° from a": 1.48, "along b": 1.7, "at 10° from c": 1.79}, "birefringence_at_long_wavelengths": 0.284, "birefringence_at_589_nm": 0.307, "abbe_number": 36, "onset_of_direct_absorption_at_1_per_μm_eV": 4.92, "onset_above_band_gap_eV": 0.33, "onset_of_direct_absorption_at_10_per_μm_eV": 5.35, "direct_absorption_at_589_nm_per_μm": 0, "efficiency_of_an_ideal_solar_cell_0.5_μm_thick_by_direct_absorption_percent": 0.0}, "structure": {"cell": {"a": 3.493, "b": 7.218, "c": 14.901, "beta": 82.17}, "sites": [["C", "4e", 0.0062, 0.0495, 0.4134], ["C", "4e", 0.1179, 0.1252, 0.5565], ["C", "4e", 0.325, -0.0012, 0.813], ["H", "4e", 0.0111, 0.091, 0.3435], ["H", "4e", 0.216, 0.2739, 0.102], ["H", "4e", 0.2763, 0.1274, 0.9276], ["H", "4e", 0.4254, 0.6331, 0.281], ["O", "4e", 0.1819, 0.1214, 0.7722], ["O", "4e", 0.3766, 0.0041, 0.8986], ["N", "4e", 0.1239, 0.1738, 0.47]], "relaxed_in": "r²SCAN+rVV10", "starting_structure": "a measured one from the Crystallography Open Database"}, "ground_state": {"method": "r²SCAN+rVV10", "program": "dft", "energy_above_hull_meV_per_atom": 242, "magnetic_order": "none"}, "notes_on_the_results": {"notes": ["Every transition is moved up by 1.32 eV, which makes the least direct gap 4.74 eV, as in HSE06. The band gap in HSE06 is 4.59 eV, and without phonons nothing is absorbed between the two.", "The transition across r²SCAN+rVV10's least direct gap, at a point near k = (0.5, 0.42, 0), is weak: its Kane energy 2|p|²/m is 0.02 eV, as a mean over polarisations. That is summed over the 2 transitions within about 0.03 eV of the lowest. The first transition at that point whose mean Kane energy is 1 eV or more lies 1.15 eV higher.", "Some polarisation reaches 1 per μm at 4.77 eV, and at 5.06 eV all of them do, a spread of 0.29 eV. The first polarisation lies at 36° from a and the last at 27° from a, 9° apart. In between, the strongest absorption falls back to 0.99 per μm, at 4.91 eV.", "Up to 12 eV, the mean ε₂, smoothed by 0.1 eV, has peaks of 2.3 at 5.8 eV, 3.2 at 6.9 eV, 2.5 at 7.5 eV and 4.7 at 8.5 eV.", "The remaining notes are on the crystal's structure and ground state.", "The crystal's relaxation moved far from the starting structure.", "Its volume ends 11% smaller and its cell's c ends 8% shorter than in the measured structure from which it began. The calculation leaves out thermal and zero-point expansion.", "Learned potentials relaxed some other structures of this formula and put them higher, and DFT didn't calculate them, so one may still be lower."]}, "run_times": {"this_property": ["HSE06 single point with band energies (40 atoms, 24 k-points, bands at 6 k-points): 24 s on 16 vCPUs (AMD EPYC).", "r²SCAN+rVV10 single point with independent-particle optics (40 atoms, 48 k-points, 12-point k-mesh for the optics, 159 bands, k·p interpolation between the k-points): 17 s on 16 vCPUs (AMD EPYC).", "r²SCAN+rVV10 single point with independent-particle optics (40 atoms, 48 k-points, 1 k-point for the optics, 56 empty bands): 13 s on 16 vCPUs (AMD EPYC).", "Together these used 14 vCPU-minutes."]}}